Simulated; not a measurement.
{"formula": "HfAgAuZn", "space_group": "F-43m", "property": "relaxed structure and formation energy", "method": {"name": "r²SCAN", "program": "our DFT code", "known_error": "On alloys and other crystals with few anions or none in our tests, it missed measured formation enthalpies by 0.05 eV per atom and volumes by 1.5% on average. Its competing phases and elements may have used any of our builds. Put on one zero, their energies agreed within 0.13 meV per atom in nine of ten, but about one magnetic run in fifty ended in another state."}, "notes": ["A learned potential took the relaxation's first steps, and DFT finished it. No distortion of lower symmetry was looked for, except any that an order of spins or orbitals brings, so the crystal may be unstable against one.", "The values with spin–orbit coupling rest on a further run, with no atom moved. All the others leave it out. In our tests on six compounds, our DFT code and VASP differed by 0.01 eV per atom on average in the coupling's effect on the formation energy.", "The hull is built from a list of measured and predicted phases of these elements, in the same method. Most of those were relaxed by a learned potential and then loosely by DFT, which in a few left the potential's cell as it was.", "In our tests the cohesive energies of 22 transition metals missed by 0.4 eV per atom on average, and a compound carries its elements' errors in proportion.", "The states at the Fermi level are averaged over about 0.1 eV.", "The formation energy is relative to hcp Hf, fcc Ag, fcc Au and hcp Zn.", "Our list of phases has no other structure of this formula, so none was compared."], "structure": {"cell": {"a": 6.508}, "sites": [["Hf", "4a", 0, 0, 0], ["Ag", "4b", 0.5, 0.5, 0.5], ["Au", "4c", 0.25, 0.25, 0.25], ["Zn", "4d", 0.75, 0.75, 0.75]], "relaxed_in": "r²SCAN", "before_relaxation": {"source": "a calculated one from the Open Quantum Materials Database", "space_group": "F-43m", "cell": {"a": 6.565}, "sites": [["Hf", "4a", 0, 0, 0], ["Ag", "4b", 0.5, 0.5, 0.5], ["Au", "4c", 0.25, 0.25, 0.25], ["Zn", "4d", 0.75, 0.75, 0.75]]}}, "values": {"formation_energy_eV_per_atom": -0.238, "energy_above_hull_meV_per_atom": 114, "cohesive_energy_eV_per_atom": 3.77, "band_gap_eV": 0.0, "states_at_fermi_level_per_eV_per_atom": 0.4, "unenhanced_sommerfeld_coefficient_mJ_per_K2_per_mol_of_atoms": 0.94, "density_g_per_cm3": 13.22, "volume_Å3_per_atom": 17.23, "magnetic_order": "none", "formation_energy_with_spin_orbit_eV_per_atom": -0.254, "band_gap_with_spin_orbit_eV": 0.0, "states_at_fermi_level_with_spin_orbit_per_eV_per_atom": 0.4, "dimensions_of_bonding": 3, "is_polar": false, "nearest_neighbours_Å": {"Ag–Au": 2.82, "Hf–Au": 2.82, "Hf–Zn": 2.82}, "neighbours": {"Hf": "4 Au at 2.82 Å, 4 Zn at 2.82 Å and 6 Ag at 3.25 Å", "Ag": "4 Au at 2.82 Å, 4 Zn at 2.82 Å and 6 Hf at 3.25 Å", "Au": "4 Hf at 2.82 Å, 4 Ag at 2.82 Å and 6 Zn at 3.25 Å", "Zn": "4 Hf at 2.82 Å, 4 Ag at 2.82 Å and 6 Au at 3.25 Å"}, "lowest_mixture_of_other_formulas": [{"formula": "HfAuZn", "space_group": "P-62m", "share_of_atoms": 0.75, "formation_energy_eV_per_atom": -0.469, "structure_is_from": "OQMD"}, {"formula": "Ag", "share_of_atoms": 0.25}], "energy_above_that_mixture_meV_per_atom": 114}, "notes_on_the_results": {"notes": ["No lower state came from starting with parallel or opposed spins."]}, "run_times": {"relaxation_and_ground_state": ["The learned potential PET-MAD, first guess at the structure, which DFT may not use (4 atoms): 10 s on 4 vCPUs (Intel Xeon).", "Our DFT code, r²SCAN single point, 7 runs: from 5 s (4 atoms, 8×8×8 k-mesh, light settings) to 38 s (8 atoms, 256 k-points, spin-polarised, light settings) on 4 vCPUs (Intel Xeon), summing to 1.9 min.", "Our DFT code, r²SCAN relaxation, 2 runs (4 atoms, 4 steps): 8 s (8×8×8 k-mesh) and 25 s (15×15×15 k-mesh) on 4 vCPUs (Intel Xeon).", "Our DFT code, r²SCAN single point with band energies (4 atoms, 9×9×9 k-mesh, bands at 108 k-points): 13 s on 4 vCPUs (Intel Xeon).", "Our DFT code, r²SCAN single point with density of states (4 atoms, 2,000 k-points): 19 s on 4 vCPUs (Intel Xeon).", "Our DFT code, r²SCAN+SOC single point with density of states (4 atoms, 2,000 k-points): 15 s on 16 vCPUs (Intel Xeon).", "Together these used 16 vCPU-minutes."]}}